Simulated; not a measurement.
{"formula": "Na3Zn2O4", "space_group": "Pnnm", "property": "relaxed structure and formation energy", "method": {"name": "r²SCAN", "program": "dft", "known_error": "On oxides and halides in our tests, it missed measured formation enthalpies by 0.07 eV per atom and volumes by 1% on average. Its competing phases and elements may have used any of our builds. Put on one zero, their energies agreed within 0.13 meV per atom in nine of ten, but about one magnetic run in fifty ended in another state."}, "notes": ["A learned potential took the relaxation's first steps, and DFT finished it. No distortion of lower symmetry was looked for, except any that an order of spins or orbitals brings, so the crystal may be unstable against one.", "The hull is built from a list of measured and predicted phases of these elements, in the same method. Most of those were relaxed by a learned potential and then loosely by DFT, which in a few left the potential's cell as it was.", "The states at the Fermi level are averaged over about 0.1 eV.", "A label such as Na1 counts that element's sites, in the structure's order.", "The formation energy is relative to bcc Na, hcp Zn and O₂ molecules.", "Our list of phases has no other structure of this formula, so none was compared."], "caution": "Some of these results are doubtful; see the notes after them.", "values": {"formation_energy_eV_per_atom": -1.437, "energy_above_hull_meV_per_atom": 62, "cohesive_energy_eV_per_atom": 3.39, "band_gap_eV": 0.0, "states_at_fermi_level_per_eV_per_atom": 0.4, "unenhanced_sommerfeld_coefficient_mJ_per_K2_per_mol_of_atoms": 0.94, "density_g_per_cm3": 3.95, "volume_Å3_per_atom": 12.31, "magnetic_order": "ferromagnetic", "kind_of_order_is_decided_in_this_method": false, "net_moment_μB_per_formula_unit": 0.73, "dimensions_of_bonding": 3, "is_polar": false, "nearest_neighbours_Å": {"Zn–O": 1.94, "Na–O": 2.31}, "neighbours": {"Na1": "6 O (4 at 2.31 and 2 at 2.55 Å) [NaO₆ octahedron, uneven bonds, angles 85 to 95°]", "Na2": "6 O (5 at 2.39 to 2.52 and 1 at 3.03 Å), 1 Na at 2.74 Å and 1 Zn at 2.81 Å [NaO₆ octahedron, uneven bonds, angles 74 to 103°]", "Zn": "4 O (3 at 1.94 and 1 at 2.02 Å) [ZnO₄ tetrahedron, angles 93 to 116°]", "O1": "2 Zn at 1.94 and 2.02 Å (87° apart) and 4 Na (2 at 2.31 and 2 at 2.39 Å)", "O2": "2 Zn at 1.94 Å (107° apart) and 5 Na (4 at 2.42 to 2.55 and 1 at 3.03 Å)"}, "shortest_distances_of_other_pairs_Å": {"Zn–Zn": 2.71}, "lowest_mixture_of_other_formulas": [{"formula": "Na2Zn2O3", "space_group": "P4_32_12", "share_of_atoms": 0.778, "formation_energy_eV_per_atom": -1.585, "structure_is_from": "the Materials Project"}, {"formula": "Na2O2", "space_group": "P-62m", "share_of_atoms": 0.222, "formation_energy_eV_per_atom": -1.196, "structure_is_from": "the Materials Project"}], "energy_above_that_mixture_meV_per_atom": 62}, "structure": {"cell": {"a": 5.492, "b": 12.97, "c": 3.11}, "sites": [["Na", "2a", 0, 0, 0], ["Na", "4g", 0.1961, 0.1946, 0], ["Zn", "4g", 0.1222, 0.4091, 0], ["O", "4g", 0.2224, 0.5587, 0], ["O", "4g", 0.2565, 0.8364, 0]], "relaxed_in": "r²SCAN", "before_relaxation": {"source": "a calculated one from the Alexandria database", "space_group": "Pnnm", "cell": {"a": 5.596, "b": 13.177, "c": 3.172}, "sites": [["Na", "2a", 0, 0, 0], ["Na", "4g", 0.1969, 0.1945, 0], ["Zn", "4g", 0.1219, 0.4096, 0], ["O", "4g", 0.2227, 0.5589, 0], ["O", "4g", 0.2575, 0.8366, 0]]}}, "notes_on_the_results": {"notes": ["Through its 6 O, Na1 shares faces with 2 Na, edges with 2 Na and 4 Zn, and corners with 10 Na (Na–O–Na 124 to 134°) and 4 Zn. Through its 6 O, Na2 shares a face with 1 Na, edges with 6 Na and 3 Zn, and corners with 7 Na (Na–O–Na 124 to 163°) and 6 Zn. Through its 4 O, Zn shares edges with 5 Na and 1 Zn, and corners with 8 Na and 2 Zn (Zn–O–Zn 107°).", "The relaxed crystal is itself among the listed phases, one from Alexandria.", "The magnetic order is undecided, since the lowest states are too close to rank with confidence. DFT often gives a metal weak moments that the real one lacks, so this one's may not be real.", "The crystal's carriers and moments are those of holes in its anions' p bands. A functional without exact exchange spreads such holes too far, and so can a hybrid on the same symmetric structure. A real crystal would probably trap them, on single anions or in bonds between two, and not be a magnetic metal."]}, "run_times": {"relaxation_and_ground_state": ["The learned potential PET-MAD, first guess at the structure, which DFT may not use (18 atoms): 15 s on 4 vCPUs (AMD EPYC).", "r²SCAN single point, 14 runs: from 14 s (18 atoms, 144 k-points, light settings) to 3.9 min (18 atoms, 420 k-points, spin-polarised) on 4 vCPUs, summing to 14 min.", "r²SCAN single point, 4 runs (spin-polarised): from 20 s (36 atoms, 80 k-points, light settings) to 41 s (18 atoms, 420 k-points) on 16 vCPUs, summing to 2.2 min.", "r²SCAN single point (36 atoms, 72 k-points, spin-polarised, light settings): 3 s on one H100 GPU.", "r²SCAN relaxation, 3 runs (18 atoms, spin-polarised): from 49 s (420 k-points, 4 steps) to 2.4 min (420 k-points, 8 steps) on 16 vCPUs, summing to 5.0 min.", "r²SCAN single point with band energies, 2 runs (18 atoms, 420 k-points, spin-polarised): 16 s (bands at 4 k-points) and 25 s (bands at 207 k-points) on 16 vCPUs (AMD EPYC).", "Together these used 3.1 vCPU-hours and 3 s of an H100."]}}